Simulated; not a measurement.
{"formula": "Cu2ZnSiTe2S2", "space_group": "C2", "property": "phonon spectrum", "method": {"name": "harmonic phonons by finite displacements in r²SCAN", "program": "The DFT code for the forces and phonopy 4.13 for the dynamical matrices, with our own scripts for the force constants, their interpolation and the sums", "known_error": "In our tests of r²SCAN on insulators without moments, the highest optical frequency at Γ, without any longitudinal shift, was typically 1.3% from the measured one (91 crystals) and the entropy at 298 K 1.2% (62), with nine in ten within about 6 and 4%, but one soft polar mode was 30% too low. Those tests had phonopy's usual interpolation, and not this one, which hasn't been tested against measurement. It's least sure for the softest sound waves, which it can make too stiff or too soft, and so for the displacements, above all in layers, chains or molecules."}, "notes": ["The force constants are from frozen waves at 6 distinct wavevectors, on a superlattice that is at least 11 Å across.", "The LO–TO splitting is from Born charges and ε∞ found by perturbation theory with r²SCAN.", "The optical frequencies at Γ are without the shift of the longitudinal modes.", "The sums over the modes are given whether or not the crystal survives to each temperature, and leave out anharmonicity and thermal expansion.", "An instability between the calculated wavevectors could be missed, as could a weak one to a uniform strain.", "The Debye temperature is that of a Debye spectrum with the same mean frequency, and can lie far from the usual one, which rests on the sound waves.", "Wavevectors q are in the reciprocal axes of the conventional cell.", "The values leave out spin–orbit coupling.", "The remaining notes are on the crystal's structure and ground state.", "r²SCAN puts Cu's and Ag's filled d levels too high, so such a compound's gap is typically 0.6 to 1.1 eV too narrow, and can close."], "structure": {"cell": {"a": 12.405, "b": 5.602, "c": 5.575, "beta": 115.35}, "sites": [["Cu", "4c", 0.2496, 0, 0.3062], ["Zn", "2a", 0, 0.4745, 0], ["Si", "2b", 0, 0.0402, 0.5], ["Te", "4c", 0.1335, 0.7689, 0.871], ["S", "4c", 0.1192, 0.245, 0.383]], "relaxed_in": "r²SCAN", "starting_structure": "a calculated one from the Open Quantum Materials Database"}, "values": {"has_imaginary_modes": false, "highest_frequency_cm-1": 476, "optical_frequencies_at_gamma_cm-1": [68, 70, 83, 98, 101, 109, 137, 153, 165, 165, 170, 172, 208, 247, 254, 279, 281, 287, 365, 409, 458], "highest_longitudinal_frequency_at_gamma_cm-1": 476, "frequencies_at_zone_boundary_cm-1": {"q = (1/2, 1/2, 1/2)": [52, 55, 57, 61, 66, 76, 90, 95, 135, 141, 143, 164, 169, 171, 177, 195, 252, 266, 274, 278, 291, 370, 422, 466], "q = (1, 0, 1/2)": [56, 58, 60, 76, 84, 86, 98, 100, 135, 137, 148, 151, 162, 168, 174, 197, 252, 271, 273, 277, 284, 363, 422, 461], "q = (1, 0, 0)": [56, 59, 60, 64, 74, 84, 85, 91, 118, 130, 149, 161, 168, 173, 175, 196, 255, 267, 276, 278, 279, 373, 418, 472], "q = (1/2, 1/2, 0)": [57, 61, 66, 70, 78, 91, 100, 109, 116, 138, 139, 163, 165, 169, 171, 202, 249, 265, 275, 282, 287, 362, 427, 456], "q = (0, 0, 1/2)": [57, 58, 71, 73, 80, 91, 100, 100, 123, 128, 145, 151, 166, 171, 174, 207, 253, 263, 270, 278, 289, 377, 418, 455]}, "dispersion_cm-1": {"(ζ, 0, 0)": {"ζ = 0": [0, 0, 0, 68, 70, 83, 98, 101, 110, 138, 153, 165, 165, 170, 174, 208, 247, 255, 281, 281, 287, 370, 409, 469], "ζ = 1/4*": [20, 21, 32, 68, 70, 82, 97, 100, 108, 139, 153, 164, 165, 170, 175, 206, 248, 257, 279, 282, 286, 371, 410, 469], "ζ = 1/2*": [38, 39, 59, 66, 70, 78, 93, 96, 107, 139, 152, 164, 166, 171, 175, 202, 251, 261, 276, 281, 284, 372, 414, 470], "ζ = 3/4*": [51, 52, 63, 65, 74, 81, 89, 92, 110, 136, 150, 162, 168, 172, 175, 198, 253, 265, 275, 279, 281, 373, 417, 472], "ζ = 1": [56, 59, 60, 64, 74, 84, 85, 91, 118, 130, 149, 161, 168, 173, 175, 196, 255, 267, 276, 278, 279, 373, 418, 472]}, "(0, ζ, 0)": {"ζ = 0": [0, 0, 0, 69, 70, 84, 98, 101, 109, 137, 154, 165, 169, 172, 173, 208, 249, 254, 279, 281, 291, 365, 429, 458], "ζ = 1/4*": [39, 40, 59, 69, 74, 83, 95, 100, 111, 138, 150, 165, 167, 171, 172, 205, 249, 258, 278, 280, 291, 363, 430, 455], "ζ = 1/2*": [55, 62, 66, 68, 80, 95, 96, 109, 114, 137, 140, 164, 165, 169, 170, 201, 249, 265, 277, 279, 288, 362, 429, 455], "ζ = 3/4*": [54, 61, 66, 71, 74, 88, 90, 98, 122, 134, 146, 163, 166, 171, 173, 197, 251, 267, 276, 278, 282, 369, 423, 464], "ζ = 1": [56, 59, 60, 64, 74, 84, 85, 91, 118, 130, 149, 161, 168, 173, 175, 196, 255, 267, 276, 278, 279, 373, 418, 472]}, "(0, 0, ζ)": {"ζ = 0": [0, 0, 0, 68, 71, 83, 98, 101, 109, 138, 153, 165, 166, 170, 176, 208, 247, 257, 281, 282, 287, 383, 409, 459], "ζ = 1/8*": [20, 24, 36, 70, 72, 82, 96, 99, 110, 139, 152, 162, 167, 169, 176, 207, 249, 258, 279, 281, 287, 382, 410, 459], "ζ = 1/4*": [38, 44, 64, 72, 77, 81, 94, 98, 110, 139, 150, 158, 166, 170, 176, 207, 252, 259, 276, 279, 288, 380, 413, 457], "ζ = 3/8*": [51, 56, 71, 72, 80, 91, 94, 105, 108, 137, 146, 153, 166, 171, 175, 207, 253, 262, 272, 278, 288, 378, 417, 456], "ζ = 1/2": [57, 58, 71, 73, 80, 91, 100, 100, 123, 128, 145, 151, 166, 171, 174, 207, 253, 263, 270, 278, 289, 377, 418, 455]}}, "density_of_states": {"bin_width_cm-1": 25, "percent_of_modes": [0, 2, 16, 14, 3, 10, 15, 4, 2, 1, 9, 10, 0, 0, 4, 0, 4, 1, 4, 0]}, "mean_frequency_cm-1": 186, "mean_frequency_by_element_cm-1": {"Cu": 119, "Zn": 134, "Si": 338, "Te": 123, "S": 267}, "debye_temperature_of_the_mean_frequency_K": 357, "widest_gap_cm-1": 69, "branch_groups": [{"branches": 15, "range_cm-1": [0, 182], "kinetic_energy_percent": {"Te": 37, "Cu": 37, "Zn": 18}}, {"branches": 1, "range_cm-1": [193, 208], "kinetic_energy_percent": {"S": 41, "Si": 23, "Cu": 17}}, {"branches": 5, "range_cm-1": [247, 292], "kinetic_energy_percent": {"S": 78}}, {"branches": 1, "range_cm-1": [361, 383], "kinetic_energy_percent": {"Si": 83}}, {"branches": 1, "range_cm-1": [409, 430], "kinetic_energy_percent": {"Si": 59, "S": 40}}, {"branches": 1, "range_cm-1": [454, 476], "kinetic_energy_percent": {"Si": 61, "S": 39}}], "zero_point_energy_meV_per_atom": 34.7, "vibrational_free_energy_meV_per_atom": {"50 K": 34, "100 K": 30, "200 K": 10, "298 K": -20, "600 K": -154, "1000 K": -391}, "vibrational_entropy_J_per_K_mol_atoms": {"50 K": 4.4, "100 K": 12.3, "200 K": 24.9, "298 K": 33.7, "600 K": 50.3, "1000 K": 62.8}, "isochoric_heat_capacity_J_per_K_mol_atoms": {"50 K": 7.8, "100 K": 15.0, "200 K": 20.9, "298 K": 22.9, "600 K": 24.4, "1000 K": 24.7}, "isochoric_specific_heat_at_298_K_J_per_g_K": 0.339, "mean_on_site_force_constant_N_per_m": {"Cu": 65, "Zn": 84, "Si": 213, "Te": 142, "S": 151}, "rms_displacement_along_one_axis_at_298_K_Å": {"Cu": 0.123, "Zn": 0.112, "Si": 0.087, "Te": 0.092, "S": 0.093}, "rms_displacement_along_one_axis_at_0_K_Å": {"Cu": 0.052, "Zn": 0.049, "Si": 0.049, "Te": 0.038, "S": 0.05}, "rms_displacement_by_axis_at_298_K_Å": {"Cu": {"a": 0.119, "b": 0.126, "c": 0.122}, "Zn": {"a": 0.113, "b": 0.11, "c": 0.11}, "Si": {"a": 0.087, "b": 0.088, "c": 0.088}, "Te": {"a": 0.094, "b": 0.093, "c": 0.093}, "S": {"a": 0.09, "b": 0.094, "c": 0.093}}}, "ground_state": {"method": "r²SCAN", "program": "dft", "energy_above_hull_meV_per_atom": 54, "magnetic_order": "none"}, "notes_on_the_results": {"notes": ["For the interpolation, each force constant, apart from the dipoles' part, which is summed by Ewald's method, is shared among its pair's periodic images, with weights that fall as the seventh power of their distance, and the shares are then adjusted to meet Born and Huang's conditions of rotational invariance and zero stress. That leaves the modes at the superlattice's own wavevectors as they were calculated.", "The zone's boundary is listed only where a wave doubles the cell. The softest mode there has 51% of its kinetic energy on Cu and 42% on Te. Cu moves furthest.", "The dispersion's lines are in the reciprocal axes of the conventional cell, and run from Γ up to the wave that doubles the primitive cell. A point with * is interpolated, which is least sure for the lowest branches, and can make a real mode imaginary, or an imaginary one real. At ζ = 0 the longitudinal modes have their shift for that direction."]}, "run_times": {"this_property": ["r²SCAN single point, 27 runs (8 atoms, 128 k-points): 22 to 27 s each on 4 vCPUs (AMD EPYC), summing to 11 min.", "r²SCAN single point, 87 runs (16 atoms, 64 k-points): 14 to 39 s each on 16 vCPUs (AMD EPYC), summing to 27 min.", "r²SCAN DFPT permittivity and Born charges with their ground state (8 atoms, 128 k-points, further k-points of its own for the field's response): 73 s on 16 vCPUs (AMD EPYC).", "phonopy, phonon spectrum and thermal properties from given force constants (8 atoms): 3 s on 4 vCPUs (Intel Xeon).", "phonopy, phonon spectrum and thermal properties from given force constants (8 atoms): 16 s on 1 vCPU (Intel Xeon).", "phonopy, phonon density of states from given force constants (8 atoms): 6 s on 1 vCPU (Intel Xeon).", "phonopy, phonon dispersion from given force constants (8 atoms): 1 s on 1 vCPU (Intel Xeon).", "Together these used 8.2 vCPU-hours."]}}